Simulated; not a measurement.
{"formula": "Li2O", "space_group": "Fm-3m", "property": "the thermal expansion, the Grüneisen parameter, and the volume and bulk modulus when warm", "method": {"name": "quasi-harmonic phonons, starting from the crystal as relaxed in r²SCAN", "program": "The DFT code; the learned potential PET-OMAD; the learned potential PET-MAD; the learned potential PET-OMat", "settings": {"functional": "r2SCAN", "axes": false}, "run_in": "r²SCAN", "by_quantity": ["bulk modulus: r²SCAN, Reuss's bound at 300 K", "Grüneisen parameter, linear thermal expansion: r²SCAN, quasi-harmonic to first order, at 300 K", "heat capacity: r²SCAN, quasi-harmonic to first order, at constant pressure, with the electrons' part, if any, at 300 K"], "in_general": "Phonons at a few wavevectors are calculated with the crystal pulled and pushed, after relaxing it in the chosen functional. Grüneisen's relation gives the expansion, at the volume of 0 K. Further anharmonicity and magnetic disorder are left out. For 50 simple crystals at 300 K, PBEsol and r²SCAN were typically 5–10% off measurement, and one time in ten a quarter off (Adachi, 2009; Corruccini and Gniewek, 1961; others). The DFT code gives the forces and stresses. Our own scripts take the compliance and the phonons by finite differences, and sum over the modes. Learned potentials, on structures that they relaxed, usually guide the choice of wavevectors and swelling.", "caveats": ["Learned potentials only chose its wavevectors and screened its stability.", "Here the full approximation takes each frequency as a straight line in the strain. In our test on seven cubic crystals, a fifth to a third of its rise over the first-order value came from that simplification.", "This first-order formula was chosen here over the full quasi-harmonic one because it matched measured expansions better, and this crystal may have been among those compared."]}, "caution": "Some of these results are doubtful; see the notes after them.", "values": {"mean_linear_thermal_expansion_at_300_K_by_r²SCAN_in_10⁻⁶/K": 21.2, "mean_linear_thermal_expansion_from_300_to_1000_K_by_r²SCAN_in_10⁻⁶/K": null, "mean_Grüneisen_parameter_at_300_K_by_r²SCAN": 1.44, "thermal_pressure_coefficient_at_300_K_by_r²SCAN_in_MPa/K": 5.11, "Reuss_bulk_modulus_at_300_K_by_r²SCAN_in_GPa": "78.1 (and 87.0 at 0 K without vibrations)", "heat_capacity_at_constant_pressure_at_300_K_by_r²SCAN_in_J/(K·mol_of_atoms)": 18.0, "volume_at_300_K_with_vibrations_by_r²SCAN_in_Å³_per_atom": "8.24 (and 7.97 without them)", "mean_linear_thermal_expansion_at_300_K_in_the_full_quasi-harmonic_approximation_by_r²SCAN_in_10⁻⁶/K": 23.0, "share_of_the_positive_part_of_the_expansion_at_300_K_that_modes_with_a_negative_Grüneisen_parameter_cancel_by_r²SCAN_in_%": 0}, "structure": {"cell": {"a": 4.573}, "sites": [["Li", "8c", 0.25, 0.25, 0.25], ["O", "4a", 0, 0, 0]], "relaxed_in": "r²SCAN", "starting_structure": "a measured one from the Crystallography Open Database"}, "notes_on_the_results": {"notes": ["Thermal expansion, quasi-harmonic to first order, in the DFT code with r²SCAN. The phonons are frozen waves at 5 special wavevectors, in supercells of up to 12 atoms, with the crystal pulled and pushed by up to 0.8%. The wavevectors were chosen by the learned potentials PET-OMAD and PET-MAD, which give 23.1 and 16.4 × 10⁻⁶/K for the mean coefficient, on structures that the potentials relaxed and DFT didn't. In our tests such a set typically missed a denser one's mean coefficient by 1%, and one time in ten by 4%.", "At 300 K the mean linear coefficient is 21.2 × 10⁻⁶/K. The mean coefficient is 4.7 at 100 K, 15.3 at 200 K, 24.1 at 400 K, 25.7 at 500 K and 27.2 at 700 K. By 1000 K its mean length has changed by over 1.7%, beyond which this first-order theory isn't trusted. At face value, and if the crystal stays solid, it gives 28.1 at 1000 K, 28.4 at 1300 K and an average of 26.3 from 300 to 1000 K, which isn't counted as a result. The modes and the stiffness are kept as at 0 K, so a real crystal's coefficient usually rises further when hot.", "At 300 K the coefficient is the mean Grüneisen parameter, 1.44, times the heat capacity, 3.56 J/(K cm³), over three times the bulk modulus, 80.5 GPa by Reuss's bound, all at the volume that zero-point motion gives at 0 K. The first two multiply to the thermal pressure coefficient, by which the pressure rises at fixed volume: 5.11 MPa/K. The full quasi-harmonic approximation, which lets the crystal soften as it swells, gives 23.0 × 10⁻⁶/K, and in insulators tends to overshoot. Here the full approximation takes each frequency as a straight line in the strain. In our test on seven cubic crystals, a fifth to a third of its rise over the first-order value came from that simplification.", "The lowest third of the modes, at 281 cm⁻¹ on average and with 58% of their kinetic energy on Li, have a Grüneisen parameter of 1.61, and add 9.6 × 10⁻⁶/K to the mean coefficient. For the middle third (422 cm⁻¹, 51% on Li) those are 1.53 and 7.7, and for the highest (594 cm⁻¹, 92% on Li) 1.03 and 3.8. In our test, a finer set of wavevectors typically moved such a parameter by under 0.1, but by up to 0.4, and a frequency by up to 6%. No mode at these wavevectors has a negative Grüneisen parameter.", "Zero-point motion changes the static crystal's volume by +2.48%, and warming to 300 K by a further +0.91%, which makes 8.24 Å³ per atom. That takes the bulk modulus from the static crystal's 87.0 GPa to 78.1. The heat capacity at 300 K is 17.5 J/(K·mol of atoms) at constant volume, and 18.0 at constant pressure.", "The calculated modes' frequencies follow, in cm⁻¹ at the volume of 0 K, with each one's Grüneisen parameter under an even pressure in brackets. At q = (1/4, 1/4, 1/4), which stands for 12.5% of the zone: 2 × 188 (0.58), 262 (1.79), 2 × 441 (1.86), 2 × 510 (1.16), 533 (1.00), 676 (0.90). At q = (1/2, 0, 0), which stands for 12.5% of the zone: 2 × 180 (1.82), 332 (0.92), 411 (1.41), 2 × 412 (1.84), 2 × 560 (1.05), 722 (0.88). At q = (3/4, 1/4, 1/4), which stands for 37.5% of the zone: 285 (1.42), 306 (1.95), 323 (1.58), 383 (1.69), 386 (1.77), 454 (1.20), 549 (1.15), 579 (0.87), 677 (0.85). At q = (1/2, 1/2, 0), which stands for 25.0% of the zone: 230 (2.16), 293 (0.80), 375 (1.62), 410 (1.94), 420 (1.40), 456 (0.97), 491 (1.57), 597 (0.84), 646 (0.90). At W, which stands for 12.5% of the zone: 249 (2.82), 258 (2.59), 373 (1.57), 2 × 419 (1.63), 2 × 464 (0.90), 642 (0.91), 662 (0.85). Here q is in the reciprocal axes of the conventional cell.", "In DFT the crystal is stable at the wavevectors that were calculated, near the volume that zero-point motion gives it, and hasn't been tested elsewhere. It is stable throughout the zone in the learned potentials PET-OMAD, PET-MAD and PET-OMat, on structures that the potentials relaxed and DFT didn't. Left out are defects, melting and other changes of phase, and any anharmonicity beyond the modes' shift with strain."], "on_the_method": {"caveats": ["The wavevectors were chosen by the learned potentials PET-OMAD and PET-MAD, which give 23.1 and 16.4 × 10⁻⁶/K for the mean coefficient, on structures that the potentials relaxed and DFT didn't. In our tests such a set typically missed a denser one's mean coefficient by 1%, and one time in ten by 4%.", "For the middle third (422 cm⁻¹, 51% on Li) those are 1.53 and 7.7, and for the highest (594 cm⁻¹, 92% on Li) 1.03 and 3.8. In our test, a finer set of wavevectors typically moved such a parameter by under 0.1, but by up to 0.4, and a frequency by up to 6%."]}}, "run_times": {"this_calculation": ["The learned potential PET-OMAD, relaxation, and quasi-harmonic phonons in supercells (3-atom unit cell): 32 s on 4 vCPUs (AMD EPYC).", "The learned potential PET-MAD, relaxation, and quasi-harmonic phonons in supercells (3-atom unit cell): 47 s on 4 vCPUs (AMD EPYC).", "The learned potential PET-OMat, relaxation, and quasi-harmonic phonons in supercells (3-atom unit cell): 26 s on 4 vCPUs (AMD EPYC).", "r²SCAN single point, 24 runs: from 1 s (3 atoms, 10×10×10 k-mesh) to 24 s (12 atoms, 112 k-points) on 4 vCPUs (Intel Xeon), summing to 5.0 min.", "Together these used 27 vCPU-minutes."]}}